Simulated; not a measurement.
{"formula": "Ba2CaSe3", "space_group": "Fddd", "property": "electric field gradients and quadrupole couplings", "method": {"name": "r²SCAN+rVV10", "program": "dft", "known_error": "In our tests on 74 crystals, 83 quadrupole couplings of various elements lay typically 10% from the measured ones, and within 25% four times in five, though small ones can be far off."}, "notes": ["The gradients are for atoms at rest. Vzz is the tensor's principal value of largest size. A coupling is the size of eQVzz/h, for the isotope's tabulated quadrupole moment Q (Stone, IAEA, INDC(NDS)-0833, 2021). A site's number counts its element's sites in the structure's order.", "The remaining notes are on the crystal's structure and ground state.", "The gap in r²SCAN+rVV10 is typically 20 to 30% too narrow, by our tests."], "caution": "Some of these results are doubtful; see the notes after them.", "values": {"sites": {"Ba1": {"Vzz_1e21_V_per_m2": -3.85, "asymmetry": 0.49, "Vzz_axis": "at 44° to its shortest bond (to Se)", "isotope": "137Ba", "quadrupole_coupling_size_MHz": 22.0, "highest_NQR_line_MHz": 11.4}, "Ba2": {"Vzz_1e21_V_per_m2": -4.19, "asymmetry": 0.94, "Vzz_axis": "at 20° to its shortest bond (to Se)", "isotope": "137Ba", "quadrupole_coupling_size_MHz": 23.9, "highest_NQR_line_MHz": 13.6}, "Ca": {"Vzz_1e21_V_per_m2": 0.39, "asymmetry": 0.34, "isotope": "43Ca", "quadrupole_coupling_size_MHz": 0.384, "highest_NQR_line_MHz": 0.081}, "Se1": {"Vzz_1e21_V_per_m2": -4.2, "asymmetry": 0.08}, "Se2": {"Vzz_1e21_V_per_m2": -3.58, "asymmetry": 0.27}}}, "structure": {"origin_choice": 2, "cell": {"a": 9.023, "b": 12.786, "c": 27.056}, "sites": [["Ba", "16g", 0.125, 0.125, 0.0428], ["Ba", "16g", 0.125, 0.125, 0.3737], ["Ca", "16g", 0.125, 0.125, 0.5413], ["Se", "16e", 0.3957, 0.125, 0.125], ["Se", "32h", 0.115, 0.3658, 0.7123]], "relaxed_in": "r²SCAN+rVV10", "starting_structure": "a calculated one from the Alexandria database"}, "ground_state": {"method": "r²SCAN+rVV10", "program": "dft", "energy_above_hull_meV_per_atom": 45, "magnetic_order": "none"}, "notes_on_the_results": {"notes": ["Where the asymmetry is near 1, Vzz's sign and axis say little."]}, "run_times": {"this_property": ["r²SCAN+rVV10 single point with electric field gradients (24 atoms, 48 k-points): 13 s on 16 vCPUs (AMD EPYC)."]}}